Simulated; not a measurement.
{"formula": "Mg2MnTaO6", "space_group": "P2_1/m", "property": "magnetic ground state among collinear orders", "method": {"name": "r²SCAN+U (U = 1.7 eV on Mn)", "program": "dft", "known_error": "On oxides and halides with a U in our tests, it told rightly whether a magnet has a net moment or is an antiferromagnet in 158 of 184, missed measured ordered moments by 0.3 μB on average, and gave an order to 10 of 11 that really have none. Its competing phases and elements may have used any of our builds. Put on one zero, their energies agreed within 0.13 meV per atom in nine of ten, but about one magnetic run in fifty ended in another state."}, "notes": ["The moments are spins alone, and a site's is that within a sphere whose radius is about 0.4 of its atom's shortest bond.", "A label such as O1 counts that element's sites, in the structure's order.", "The values with spin–orbit coupling rest on a further run, with no atom moved and the spins started along c. All the others leave it out.", "In our tests on oxides, the gap in r²SCAN with a U missed measured ones by 0.5 eV on average, and was about as often too wide as too narrow."], "caution": "Some of these results are doubtful; see the notes after them.", "structure": {"cell": {"a": 5.17, "b": 7.435, "c": 5.439, "beta": 94.69}, "sites": [["Mg", "2e", 0.0004, 0.25, 0.5641], ["Mg", "2e", 0.5192, 0.25, 0.0519], ["Mn", "2a", 0, 0, 0], ["Ta", "2d", 0.5, 0, 0.5], ["O", "2e", 0.1286, 0.25, 0.9337], ["O", "2e", 0.362, 0.25, 0.4446], ["O", "4f", 0.1967, 0.5707, 0.666], ["O", "4f", 0.3229, 0.564, 0.176]], "relaxed_in": "r²SCAN+U (U = 1.7 eV on Mn)", "starting_structure": "a calculated one from the Alexandria database"}, "values": {"magnetic_order": "antiferromagnetic", "kind_of_order_is_decided_in_this_method": true, "net_moment_μB_per_formula_unit": 0.0, "site_moments_μB": {"Mn": [3.36, -3.36], "O1": [0.04, -0.04], "O3": [0.04, -0.04]}, "with_spin_orbit": {"sizes_of_spin_moments_μB": {"Mn": 3.36}}, "without_it_on_the_same_k_points": {"sizes_of_spin_moments_μB": {"Mn": 3.36}}, "list_of_orders": [{"order": "the ground state's order (spins opposed in none of the Mn–Mn pairs at 3.72 Å, none at 5.17 Å and all at 5.44 Å)", "energy_meV_per_magnetic_atom": -3.4}, {"order": "spins opposed in none of the Mn–Mn pairs at 3.72 Å, all at 5.17 Å and none at 5.44 Å", "energy_meV_per_magnetic_atom": -1.7}, {"order": "spins opposed in none of the Mn–Mn pairs at 3.72 Å, all at 5.17 Å and all at 5.44 Å", "energy_meV_per_magnetic_atom": -1.2}, {"order": "parallel spins", "energy_meV_per_magnetic_atom": 0}, {"order": "spins opposed in all of the Mn–Mn pairs at 3.72 Å, none at 5.17 Å and all at 5.44 Å", "energy_meV_per_magnetic_atom": 14.3}]}, "ground_state": {"method": "r²SCAN+U", "program": "dft", "energy_above_hull_meV_per_atom": 103}, "notes_on_the_results": {"notes": ["By their coarse meshes of k-points, the list's energies can be several meV off.", "Spins are parallel out to 5.17 Å, and opposed in all of the Mn–Mn pairs at 5.44 Å and in none at 6.37 Å. The spins form alternating (001) layers, 5.4 Å apart.", "This is the lowest state found from 12 collinear starts. The list's distances and energies, per Mn, are from rougher runs with fewer k-points, on the structure relaxed from parallel spins. With the full k-points, and relaxed only where that promised a gain, this state lies 3.4 meV per Mn below parallel spins. Relaxing this order promised next to no gain, so its structure is the one to which the parallel start relaxed. The list leaves out further states, from +5.5 up.", "The electrons with a U may settle in several states, and this is the lowest that a search found in this cell."]}}